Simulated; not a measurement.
{"series": "A free film of polar orthorhombic (Pca2₁) HfO2 with (010) faces, 6 layers of cations thick, at its crystal's own lattice, with n × (O replaced by NH) on each face of the cell", "what_changes": "the number n", "about": "These values are gathered from the members' own records, and the series may have further members that aren't given here. A pair of members is compared in the methods that have both. The methods disagree on it if two put it in opposite orders, each by more than any stated margin, and it's otherwise too close to tell if one is within that margin. Signs are counted likewise. A percentage is null where the mean size is within the margin. Agreement between methods doesn't show that they're right.", "quantities": [{"quantity": "the mean surface energy of its two faces, against free NH3 and H2O at 0 K, in J/m²", "methods_and_checks": ["Single points, in VASP unless another code is named, on r²SCAN+rVV10 structures that the learned potential PET-MAD searched, at 0 K with static nuclei. One-shot HSE06 is HSE06's energy and levels on r²SCAN+rVV10's orbitals, without self-consistency. It hasn't been checked against measurements. A search with twice the effort, from another seed, found a lower form, by over 0.02 J/m², in 3 of 34 films with an ending or moved ions that keep their phase. The largest gain was 0.09 J/m², or 8% of their mean surface energy. The records give the forms so found, but a film with no such start may have missed as much."], "members": [{"member": "n = 1", "note": "A film that we count as having left this phase is 0.49 J/m² lower in r²SCAN+rVV10. Any faces with which it leaves its phase are passed over, so its faces needn't be those that it has at other thicknesses. The bare film that its change counts from is only metastable, 0.44 J/m² over one that has left the phase, in r²SCAN+rVV10.", "r²SCAN+rVV10": 3.021, "r²SCAN": 2.754, "PBEsol": 2.619, "LDA": 2.924, "one-shot HSE06": 2.552, "HSE06": 2.545}, {"member": "n = 2", "note": "The bare film that its change counts from is only metastable, 0.44 J/m² over one that has left the phase, in r²SCAN+rVV10.", "r²SCAN+rVV10": 3.415, "r²SCAN": 3.202, "PBEsol": 2.846, "LDA": 3.026, "one-shot HSE06": 2.916, "HSE06": 2.907}], "agreement": {"margin": 0.02, "all methods": {"on_each_member's_sign": {"agree": 2, "disagree": 0}, "on_each_pair's_order": {"agree": 1, "disagree": 0}}, "r²SCAN against r²SCAN+rVV10": {"on_each_member's_sign": {"agree": 2, "disagree": 0}, "on_each_pair's_order": {"agree": 1, "disagree": 0}, "mean_difference": -0.24, "mean_absolute_difference_as_percent_of_the_mean_size": 7.5, "mean_absolute_difference_in_changes_between_members_as_percent_of_their_mean_size": 13.7}, "PBEsol against r²SCAN+rVV10": {"on_each_member's_sign": {"agree": 2, "disagree": 0}, "on_each_pair's_order": {"agree": 1, "disagree": 0}, "mean_difference": -0.485, "mean_absolute_difference_as_percent_of_the_mean_size": 15.1, "mean_absolute_difference_in_changes_between_members_as_percent_of_their_mean_size": 42.4}, "LDA against r²SCAN+rVV10": {"on_each_member's_sign": {"agree": 2, "disagree": 0}, "on_each_pair's_order": {"agree": 1, "disagree": 0}, "mean_difference": -0.243, "mean_absolute_difference_as_percent_of_the_mean_size": 7.6, "mean_absolute_difference_in_changes_between_members_as_percent_of_their_mean_size": 74.1}, "one-shot HSE06 against r²SCAN+rVV10": {"on_each_member's_sign": {"agree": 2, "disagree": 0}, "on_each_pair's_order": {"agree": 1, "disagree": 0}, "mean_difference": -0.484, "mean_absolute_difference_as_percent_of_the_mean_size": 15.0, "mean_absolute_difference_in_changes_between_members_as_percent_of_their_mean_size": 7.6}, "HSE06 against r²SCAN+rVV10": {"on_each_member's_sign": {"agree": 2, "disagree": 0}, "on_each_pair's_order": {"agree": 1, "disagree": 0}, "mean_difference": -0.492, "mean_absolute_difference_as_percent_of_the_mean_size": 15.3, "mean_absolute_difference_in_changes_between_members_as_percent_of_their_mean_size": 8.1}}}, {"quantity": "the film's energy over the compound's usual crystal, against free NH3 and H2O at 0 K, in meV per cation", "methods_and_checks": ["Single points, in VASP unless another code is named, on r²SCAN+rVV10 structures that the learned potential PET-MAD searched, at 0 K with static nuclei. One-shot HSE06 is HSE06's energy and levels on r²SCAN+rVV10's orbitals, without self-consistency. It hasn't been checked against measurements. A search with twice the effort, from another seed, found a lower form, by over 0.02 J/m², in 3 of 34 films with an ending or moved ions that keep their phase. The largest gain was 0.09 J/m², or 8% of their mean surface energy. The records give the forms so found, but a film with no such start may have missed as much."], "members": [{"member": "n = 1", "note": "A film that we count as having left this phase is 0.49 J/m² lower in r²SCAN+rVV10. Any faces with which it leaves its phase are passed over, so its faces needn't be those that it has at other thicknesses. The bare film that its change counts from is only metastable, 0.44 J/m² over one that has left the phase, in r²SCAN+rVV10.", "r²SCAN+rVV10": 872.0, "r²SCAN": 815.8, "PBEsol": 777.0, "LDA": 849.2, "one-shot HSE06": 770.7, "HSE06": 769.3}, {"member": "n = 2", "note": "The bare film that its change counts from is only metastable, 0.44 J/m² over one that has left the phase, in r²SCAN+rVV10.", "r²SCAN+rVV10": 980.0, "r²SCAN": 938.5, "PBEsol": 839.4, "LDA": 877.1, "one-shot HSE06": 870.3, "HSE06": 868.5}], "agreement": {"margin": 3.0, "all methods": {"on_each_member's_sign": {"agree": 2, "disagree": 0}, "on_each_pair's_order": {"agree": 1, "disagree": 0}}, "r²SCAN against r²SCAN+rVV10": {"on_each_member's_sign": {"agree": 2, "disagree": 0}, "on_each_pair's_order": {"agree": 1, "disagree": 0}, "mean_difference": -48.9, "mean_absolute_difference_as_percent_of_the_mean_size": 5.3, "mean_absolute_difference_in_changes_between_members_as_percent_of_their_mean_size": 13.6}, "PBEsol against r²SCAN+rVV10": {"on_each_member's_sign": {"agree": 2, "disagree": 0}, "on_each_pair's_order": {"agree": 1, "disagree": 0}, "mean_difference": -118.0, "mean_absolute_difference_as_percent_of_the_mean_size": 12.7, "mean_absolute_difference_in_changes_between_members_as_percent_of_their_mean_size": 42.2}, "LDA against r²SCAN+rVV10": {"on_each_member's_sign": {"agree": 2, "disagree": 0}, "on_each_pair's_order": {"agree": 1, "disagree": 0}, "mean_difference": -62.8, "mean_absolute_difference_as_percent_of_the_mean_size": 6.8, "mean_absolute_difference_in_changes_between_members_as_percent_of_their_mean_size": 74.2}, "one-shot HSE06 against r²SCAN+rVV10": {"on_each_member's_sign": {"agree": 2, "disagree": 0}, "on_each_pair's_order": {"agree": 1, "disagree": 0}, "mean_difference": -106.0, "mean_absolute_difference_as_percent_of_the_mean_size": 11.4, "mean_absolute_difference_in_changes_between_members_as_percent_of_their_mean_size": 7.8}, "HSE06 against r²SCAN+rVV10": {"on_each_member's_sign": {"agree": 2, "disagree": 0}, "on_each_pair's_order": {"agree": 1, "disagree": 0}, "mean_difference": -107.0, "mean_absolute_difference_as_percent_of_the_mean_size": 11.6, "mean_absolute_difference_in_changes_between_members_as_percent_of_their_mean_size": 8.1}}}, {"quantity": "the film's gap, in eV", "methods_and_checks": ["Single points, in VASP unless another code is named, on r²SCAN+rVV10 structures that the learned potential PET-MAD searched, at 0 K with static nuclei. One-shot HSE06 is HSE06's energy and levels on r²SCAN+rVV10's orbitals, without self-consistency. The crystals' ionisation energies in HSE06, one-shot or self-consistent, against 9 from photoemission on oxides and GaN: 7% off on average (our mark is 10%), and 3 are too large in size; the changes between them are 71% off (mark 50%), and 24 of 27 go the right way. This missed our marks. A search with twice the effort, from another seed, found a lower form, by over 0.02 J/m², in 3 of 34 films with an ending or moved ions that keep their phase. The largest gain was 0.09 J/m², or 8% of their mean surface energy. The records give the forms so found, but a film with no such start may have missed as much. With hydrogen on the faces, the levels depend on which of several nearly tied arrangements is lowest. In 33 of our first 94 watered films with several forms, those within 0.1 eV of each other differed by over 0.5 eV in the vacuum's step, and by up to 1.9 eV, or 30% of an ionisation energy. One-shot gaps are wider than self-consistent ones by 10% in TiO2, 32% in CeO2, and within 5% of them in our other compounds that had both."], "members": [{"member": "n = 1", "note": "A film that we count as having left this phase is 0.49 J/m² lower in r²SCAN+rVV10. Any faces with which it leaves its phase are passed over, so its faces needn't be those that it has at other thicknesses. The bare film that its change counts from is only metastable, 0.44 J/m² over one that has left the phase, in r²SCAN+rVV10.", "r²SCAN+rVV10": 3.29, "one-shot HSE06": 4.3, "HSE06": 4.21}, {"member": "n = 2", "note": "The bare film that its change counts from is only metastable, 0.44 J/m² over one that has left the phase, in r²SCAN+rVV10.", "r²SCAN+rVV10": 3.67, "one-shot HSE06": 4.64, "HSE06": 4.57}], "agreement": {"margin": 0.05, "all methods": {"on_each_member's_sign": {"agree": 2, "disagree": 0}, "on_each_pair's_order": {"agree": 1, "disagree": 0}}, "one-shot HSE06 against r²SCAN+rVV10": {"on_each_member's_sign": {"agree": 2, "disagree": 0}, "on_each_pair's_order": {"agree": 1, "disagree": 0}, "mean_difference": 0.99, "mean_absolute_difference_as_percent_of_the_mean_size": 28.4, "mean_absolute_difference_in_changes_between_members_as_percent_of_their_mean_size": 10.5}, "HSE06 against r²SCAN+rVV10": {"on_each_member's_sign": {"agree": 2, "disagree": 0}, "on_each_pair's_order": {"agree": 1, "disagree": 0}, "mean_difference": 0.91, "mean_absolute_difference_as_percent_of_the_mean_size": 26.1, "mean_absolute_difference_in_changes_between_members_as_percent_of_their_mean_size": 5.3}}}, {"quantity": "the crystal's ionisation energy through the film's faces, as their mean, in eV", "methods_and_checks": ["Single points, in VASP unless another code is named, on r²SCAN+rVV10 structures that the learned potential PET-MAD searched, at 0 K with static nuclei. One-shot HSE06 is HSE06's energy and levels on r²SCAN+rVV10's orbitals, without self-consistency. The crystals' ionisation energies in HSE06, one-shot or self-consistent, against 9 from photoemission on oxides and GaN: 7% off on average (our mark is 10%), and 3 are too large in size; the changes between them are 71% off (mark 50%), and 24 of 27 go the right way. This missed our marks. A search with twice the effort, from another seed, found a lower form, by over 0.02 J/m², in 3 of 34 films with an ending or moved ions that keep their phase. The largest gain was 0.09 J/m², or 8% of their mean surface energy. The records give the forms so found, but a film with no such start may have missed as much. With hydrogen on the faces, the levels depend on which of several nearly tied arrangements is lowest. In 33 of our first 94 watered films with several forms, those within 0.1 eV of each other differed by over 0.5 eV in the vacuum's step, and by up to 1.9 eV, or 30% of an ionisation energy. One-shot gaps are wider than self-consistent ones by 10% in TiO2, 32% in CeO2, and within 5% of them in our other compounds that had both."], "members": [{"member": "n = 1", "note": "A film that we count as having left this phase is 0.49 J/m² lower in r²SCAN+rVV10. Any faces with which it leaves its phase are passed over, so its faces needn't be those that it has at other thicknesses. The bare film that its change counts from is only metastable, 0.44 J/m² over one that has left the phase, in r²SCAN+rVV10.", "r²SCAN+rVV10": 7.01, "one-shot HSE06": 7.77, "HSE06": 7.75}, {"member": "n = 2", "note": "The bare film that its change counts from is only metastable, 0.44 J/m² over one that has left the phase, in r²SCAN+rVV10.", "r²SCAN+rVV10": 6.23, "one-shot HSE06": 6.99, "HSE06": 6.91}], "agreement": {"margin": 0.05, "all methods": {"on_each_member's_sign": {"agree": 2, "disagree": 0}, "on_each_pair's_order": {"agree": 1, "disagree": 0}}, "one-shot HSE06 against r²SCAN+rVV10": {"on_each_member's_sign": {"agree": 2, "disagree": 0}, "on_each_pair's_order": {"agree": 1, "disagree": 0}, "mean_difference": 0.76, "mean_absolute_difference_as_percent_of_the_mean_size": 11.5, "mean_absolute_difference_in_changes_between_members_as_percent_of_their_mean_size": 0.0}, "HSE06 against r²SCAN+rVV10": {"on_each_member's_sign": {"agree": 2, "disagree": 0}, "on_each_pair's_order": {"agree": 1, "disagree": 0}, "mean_difference": 0.71, "mean_absolute_difference_as_percent_of_the_mean_size": 10.7, "mean_absolute_difference_in_changes_between_members_as_percent_of_their_mean_size": 7.7}}}, {"quantity": "the energy of the change from the bare film, against free NH3 and H2O at 0 K, in eV for each (O replaced by NH)", "methods_and_checks": ["Single points, in VASP unless another code is named, on r²SCAN+rVV10 structures that the learned potential PET-MAD searched, at 0 K with static nuclei. One-shot HSE06 is HSE06's energy and levels on r²SCAN+rVV10's orbitals, without self-consistency. It hasn't been checked against measurements. A search with twice the effort, from another seed, found a lower form, by over 0.02 J/m², in 3 of 34 films with an ending or moved ions that keep their phase. The largest gain was 0.09 J/m², or 8% of their mean surface energy. The records give the forms so found, but a film with no such start may have missed as much."], "members": [{"member": "n = 1", "note": "A film that we count as having left this phase is 0.49 J/m² lower in r²SCAN+rVV10. Any faces with which it leaves its phase are passed over, so its faces needn't be those that it has at other thicknesses. The bare film that its change counts from is only metastable, 0.44 J/m² over one that has left the phase, in r²SCAN+rVV10.", "r²SCAN+rVV10": 1.136, "r²SCAN": 1.107, "PBEsol": 1.155, "LDA": 1.302, "one-shot HSE06": 1.016, "HSE06": 1.014}, {"member": "n = 2", "note": "The bare film that its change counts from is only metastable, 0.44 J/m² over one that has left the phase, in r²SCAN+rVV10.", "r²SCAN+rVV10": 0.892, "r²SCAN": 0.922, "PBEsol": 0.765, "LDA": 0.735, "one-shot HSE06": 0.807, "HSE06": 0.804}], "agreement": {"margin": 0.03, "all methods": {"on_each_member's_sign": {"agree": 2, "disagree": 0}, "on_each_pair's_order": {"agree": 1, "disagree": 0}}, "r²SCAN against r²SCAN+rVV10": {"on_each_member's_sign": {"agree": 2, "disagree": 0}, "on_each_pair's_order": {"agree": 1, "disagree": 0}, "mean_difference": 0.0005, "mean_absolute_difference_as_percent_of_the_mean_size": 2.9, "mean_absolute_difference_in_changes_between_members_as_percent_of_their_mean_size": 24.2}, "PBEsol against r²SCAN+rVV10": {"on_each_member's_sign": {"agree": 2, "disagree": 0}, "on_each_pair's_order": {"agree": 1, "disagree": 0}, "mean_difference": -0.054, "mean_absolute_difference_as_percent_of_the_mean_size": 7.2, "mean_absolute_difference_in_changes_between_members_as_percent_of_their_mean_size": 59.8}, "LDA against r²SCAN+rVV10": {"on_each_member's_sign": {"agree": 2, "disagree": 0}, "on_each_pair's_order": {"agree": 1, "disagree": 0}, "mean_difference": 0.0045, "mean_absolute_difference_as_percent_of_the_mean_size": 15.9, "mean_absolute_difference_in_changes_between_members_as_percent_of_their_mean_size": 132.4}, "one-shot HSE06 against r²SCAN+rVV10": {"on_each_member's_sign": {"agree": 2, "disagree": 0}, "on_each_pair's_order": {"agree": 1, "disagree": 0}, "mean_difference": -0.102, "mean_absolute_difference_as_percent_of_the_mean_size": 10.1, "mean_absolute_difference_in_changes_between_members_as_percent_of_their_mean_size": 14.3}, "HSE06 against r²SCAN+rVV10": {"on_each_member's_sign": {"agree": 2, "disagree": 0}, "on_each_pair's_order": {"agree": 1, "disagree": 0}, "mean_difference": -0.105, "mean_absolute_difference_as_percent_of_the_mean_size": 10.4, "mean_absolute_difference_in_changes_between_members_as_percent_of_their_mean_size": 13.9}}}, {"quantity": "the mean surface stress, in N/m", "methods_and_checks": ["Single points, in VASP unless another code is named, on r²SCAN+rVV10 structures that the learned potential PET-MAD searched, at 0 K with static nuclei. One-shot HSE06 is HSE06's energy and levels on r²SCAN+rVV10's orbitals, without self-consistency. It hasn't been checked against measurements. A search with twice the effort, from another seed, found a lower form, by over 0.02 J/m², in 3 of 34 films with an ending or moved ions that keep their phase. The largest gain was 0.09 J/m², or 8% of their mean surface energy. The records give the forms so found, but a film with no such start may have missed as much."], "members": [{"member": "n = 1", "note": "A film that we count as having left this phase is 0.49 J/m² lower in r²SCAN+rVV10. Any faces with which it leaves its phase are passed over, so its faces needn't be those that it has at other thicknesses. The bare film that its change counts from is only metastable, 0.44 J/m² over one that has left the phase, in r²SCAN+rVV10.", "r²SCAN+rVV10": 3.34}, {"member": "n = 2", "note": "The bare film that its change counts from is only metastable, 0.44 J/m² over one that has left the phase, in r²SCAN+rVV10.", "r²SCAN+rVV10": -3.4}]}, {"quantity": "the polar shift in the film's middle, as a percentage of the crystal's", "methods_and_checks": ["Single points, in VASP unless another code is named, on r²SCAN+rVV10 structures that the learned potential PET-MAD searched, at 0 K with static nuclei. One-shot HSE06 is HSE06's energy and levels on r²SCAN+rVV10's orbitals, without self-consistency. It hasn't been checked against measurements. A search with twice the effort, from another seed, found a lower form, by over 0.02 J/m², in 3 of 34 films with an ending or moved ions that keep their phase. The largest gain was 0.09 J/m², or 8% of their mean surface energy. The records give the forms so found, but a film with no such start may have missed as much. With hydrogen on the faces, the levels depend on which of several nearly tied arrangements is lowest. In 33 of our first 94 watered films with several forms, those within 0.1 eV of each other differed by over 0.5 eV in the vacuum's step, and by up to 1.9 eV, or 30% of an ionisation energy."], "members": [{"member": "n = 1", "note": "A film that we count as having left this phase is 0.49 J/m² lower in r²SCAN+rVV10. Any faces with which it leaves its phase are passed over, so its faces needn't be those that it has at other thicknesses. The bare film that its change counts from is only metastable, 0.44 J/m² over one that has left the phase, in r²SCAN+rVV10.", "r²SCAN+rVV10": 97.0}, {"member": "n = 2", "note": "The bare film that its change counts from is only metastable, 0.44 J/m² over one that has left the phase, in r²SCAN+rVV10.", "r²SCAN+rVV10": 107.0}]}]}